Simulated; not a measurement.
{"formula": "C4H4AgF4N2NbO", "space_group": "Cmce", "property": "infrared spectrum", "method": {"name": "r²SCAN+rVV10, from the harmonic vibrations at Γ and the Born charges, with the response to a field in r²SCAN", "program": "dft", "known_error": "In our tests of r²SCAN on 200 measured infrared and Raman lines of 41 crystals, half of the frequencies were within 1.6% and nine in ten within 7%, soft ones worst, but no intensity was compared with a measurement."}, "notes": ["By symmetry, the optical modes are 28Ag + 23B1g + 23B2g + 28B3g, seen in Raman spectra alone; 27B1u + 27B2u + 22B3u, seen in infrared spectra alone; and 23Au, seen in neither.", "Only a few kinds of bond are examined in naming a mode's motion, so it may also stretch others.", "The lines are at their harmonic, transverse frequencies. Stability away from Γ wasn't calculated. Intensities are areas, averaged over directions and for a mole of the formula as it's written. A relative one has the largest as 100, and is null where symmetry forbids the line. Brackets give the direction of the field that is absorbed. Only the main shares of the kinetic energy are given.", "Harmonic stretches of bonds to H lie several per cent above the real ones.", "The remaining notes are on the crystal's structure and ground state.", "r²SCAN+rVV10 puts Cu's and Ag's filled d levels too high, so such a compound's gap is typically 0.6 to 1.1 eV too narrow, and can close."], "caution": "Some of these results are doubtful; see the notes after them.", "values": {"infrared_active_lines": 76, "strongest_line_cm-1": 692, "its_intensity_km_per_mol": 1515, "total_intensity_km_per_mol": 4671, "highest_polar_longitudinal_frequency_cm-1": 3235, "lines": [{"frequency_cm-1": 18, "symmetry": "Au", "relative_intensity": null, "raman_active": false, "kinetic_energy": "F 44%, Ag 22%, O 15%"}, {"frequency_cm-1": 25, "symmetry": "Ag", "relative_intensity": null, "raman_active": true, "kinetic_energy": "Ag 54%, Nb 18%"}, {"frequency_cm-1": 28, "symmetry": "B3u (∥ a)", "relative_intensity": 0, "raman_active": false, "kinetic_energy": "F 56%"}, {"frequency_cm-1": 29, "symmetry": "B2g", "relative_intensity": null, "raman_active": true, "kinetic_energy": "F 64%, O 23%"}, {"frequency_cm-1": 29, "symmetry": "B1g", "relative_intensity": null, "raman_active": true, "kinetic_energy": "F 52%, Nb 39%"}, {"frequency_cm-1": 38, "symmetry": "Au", "relative_intensity": null, "raman_active": false, "kinetic_energy": "Ag 33%, F 27%"}, {"frequency_cm-1": 38, "symmetry": "Ag", "relative_intensity": null, "raman_active": true, "kinetic_energy": "Nb 32%, F 21%, C 20%"}, {"frequency_cm-1": 46, "symmetry": "B1u (∥ c)", "relative_intensity": 0, "raman_active": false, "kinetic_energy": "Ag 91%"}, {"frequency_cm-1": 49, "symmetry": "Au", "relative_intensity": null, "raman_active": false, "kinetic_energy": "F 74%"}, {"frequency_cm-1": 51, "symmetry": "B3g", "relative_intensity": null, "raman_active": true, "kinetic_energy": "Ag 89%"}, {"frequency_cm-1": 52, "symmetry": "B2g", "relative_intensity": null, "raman_active": true, "kinetic_energy": "F 89%"}, {"frequency_cm-1": 55, "symmetry": "B2u (∥ b)", "relative_intensity": 0, "raman_active": false, "kinetic_energy": "Ag 64%, C 15%"}, {"frequency_cm-1": 58, "symmetry": "B1g", "relative_intensity": null, "raman_active": true, "kinetic_energy": "F 81%"}, {"frequency_cm-1": 58, "symmetry": "Ag", "relative_intensity": null, "raman_active": true, "kinetic_energy": "Ag 82%"}, {"frequency_cm-1": 59, "symmetry": "B3u (∥ a)", "relative_intensity": 0, "raman_active": false, "kinetic_energy": "C 31%, F 21%, N 17%"}, {"frequency_cm-1": 60, "symmetry": "B3g", "relative_intensity": null, "raman_active": true, "kinetic_energy": "Ag 47%, C 25%"}, {"frequency_cm-1": 63, "symmetry": "Au", "relative_intensity": null, "raman_active": false, "kinetic_energy": "C 39%, F 29%, N 21%", "motion": "shifts C₄H₄N₂ groups"}, {"frequency_cm-1": 63, "symmetry": "B2g", "relative_intensity": null, "raman_active": true, "kinetic_energy": "F 37%, C 27%, Nb 24%"}, {"frequency_cm-1": 65, "symmetry": "B1u (∥ c)", "relative_intensity": 0, "raman_active": false, "kinetic_energy": "C 56%, N 29%", "motion": "shifts C₄H₄N₂ groups"}, {"frequency_cm-1": 69, "symmetry": "B2u (∥ b)", "relative_intensity": 0, "raman_active": false, "kinetic_energy": "C 28%, Ag 27%, N 16%"}, {"frequency_cm-1": 71, "symmetry": "B3g", "relative_intensity": null, "raman_active": true, "kinetic_energy": "C 46%, Ag 40%", "motion": "turns C₄H₄N₂ groups"}, {"frequency_cm-1": 76, "symmetry": "B3u (∥ a)", "relative_intensity": 0, "raman_active": false, "kinetic_energy": "F 37%, C 32%, N 18%"}, {"frequency_cm-1": 82, "symmetry": "Ag", "relative_intensity": null, "raman_active": true, "kinetic_energy": "C 53%, Nb 15%", "motion": "turns C₄H₄N₂ groups"}, {"frequency_cm-1": 83, "symmetry": "B3g", "relative_intensity": null, "raman_active": true, "kinetic_energy": "Nb 43%, F 29%"}, {"frequency_cm-1": 84, "symmetry": "B2u (∥ b)", "relative_intensity": 0, "raman_active": false, "kinetic_energy": "Ag 30%, F 24%, C 19%"}, {"frequency_cm-1": 85, "symmetry": "Au", "relative_intensity": null, "raman_active": false, "kinetic_energy": "F 33%, C 27%, Nb 20%"}, {"frequency_cm-1": 88, "symmetry": "B1g", "relative_intensity": null, "raman_active": true, "kinetic_energy": "C 74%, H 20%", "motion": "turns C₄H₄N₂ groups"}, {"frequency_cm-1": 91, "symmetry": "B2u (∥ b)", "relative_intensity": 0, "raman_active": false, "kinetic_energy": "F 43%, Nb 29%, Ag 15%"}, {"frequency_cm-1": 92, "symmetry": "Ag", "relative_intensity": null, "raman_active": true, "kinetic_energy": "F 47%, Ag 29%, Nb 19%"}, {"frequency_cm-1": 93, "symmetry": "B1u (∥ c)", "relative_intensity": 5, "raman_active": false, "kinetic_energy": "Ag 55%, F 22%"}, {"frequency_cm-1": 101, "symmetry": "B3u (∥ a)", "relative_intensity": 0, "raman_active": false, "kinetic_energy": "C 57%, N 33%", "motion": "shifts C₄H₄N₂ groups"}, {"frequency_cm-1": 105, "symmetry": "B2g", "relative_intensity": null, "raman_active": true, "kinetic_energy": "C 41%, F 22%, N 22%", "motion": "turns C₄H₄N₂ groups"}, {"frequency_cm-1": 106, "symmetry": "B1g", "relative_intensity": null, "raman_active": true, "kinetic_energy": "N 62%, C 28%", "motion": "turns C₄H₄N₂ groups"}, {"frequency_cm-1": 108, "symmetry": "B2g", "relative_intensity": null, "raman_active": true, "kinetic_energy": "N 40%, C 30%", "motion": "turns C₄H₄N₂ groups"}, {"frequency_cm-1": 110, "symmetry": "B2u (∥ b)", "relative_intensity": 4, "raman_active": false, "kinetic_energy": "F 56%, O 25%"}, {"frequency_cm-1": 111, "symmetry": "Au", "relative_intensity": null, "raman_active": false, "kinetic_energy": "C 45%, N 26%, F 18%", "motion": "shifts C₄H₄N₂ groups"}, {"frequency_cm-1": 117, "symmetry": "Ag", "relative_intensity": null, "raman_active": true, "kinetic_energy": "F 63%, O 27%"}, {"frequency_cm-1": 123, "symmetry": "B1u (∥ c)", "relative_intensity": 0, "raman_active": false, "kinetic_energy": "C 39%, N 22%", "motion": "shifts C₄H₄N₂ groups"}, {"frequency_cm-1": 128, "symmetry": "B3g", "relative_intensity": null, "raman_active": true, "kinetic_energy": "F 41%, N 27%"}, {"frequency_cm-1": 132, "symmetry": "B2u (∥ b)", "relative_intensity": 0, "raman_active": false, "kinetic_energy": "C 35%, Ag 28%, N 20%", "motion": "shifts C₄H₄N₂ groups"}, {"frequency_cm-1": 134, "symmetry": "B1u (∥ c)", "relative_intensity": 0, "raman_active": false, "kinetic_energy": "F 63%"}, {"frequency_cm-1": 137, "symmetry": "B3g", "relative_intensity": null, "raman_active": true, "kinetic_energy": "F 33%, N 31%"}, {"frequency_cm-1": 137, "symmetry": "Ag", "relative_intensity": null, "raman_active": true, "kinetic_energy": "N 53%, C 24%", "motion": "turns C₄H₄N₂ groups"}, {"frequency_cm-1": 151, "symmetry": "B3u (∥ a)", "relative_intensity": 1, "raman_active": false, "kinetic_energy": "F 76%, O 18%"}, {"frequency_cm-1": 152, "symmetry": "B1g", "relative_intensity": null, "raman_active": true, "kinetic_energy": "F 70%, O 17%"}, {"frequency_cm-1": 159, "symmetry": "B2u (∥ b)", "relative_intensity": 0, "raman_active": false, "kinetic_energy": "F 96%"}, {"frequency_cm-1": 159, "symmetry": "Ag", "relative_intensity": null, "raman_active": true, "kinetic_energy": "F 94%"}, {"frequency_cm-1": 161, "symmetry": "B2g", "relative_intensity": null, "raman_active": true, "kinetic_energy": "Ag 79%"}, {"frequency_cm-1": 162, "symmetry": "B1g", "relative_intensity": null, "raman_active": true, "kinetic_energy": "Ag 88%"}, {"frequency_cm-1": 167, "symmetry": "B1u (∥ c)", "relative_intensity": 0, "raman_active": false, "kinetic_energy": "F 78%"}, {"frequency_cm-1": 167, "symmetry": "B2g", "relative_intensity": null, "raman_active": true, "kinetic_energy": "C 38%, N 24%, Ag 19%", "motion": "turns C₄H₄N₂ groups"}, {"frequency_cm-1": 170, "symmetry": "B1g", "relative_intensity": null, "raman_active": true, "kinetic_energy": "C 43%, N 28%", "motion": "turns C₄H₄N₂ groups"}, {"frequency_cm-1": 172, "symmetry": "B3g", "relative_intensity": null, "raman_active": true, "kinetic_energy": "F 92%"}, {"frequency_cm-1": 182, "symmetry": "B1u (∥ c)", "relative_intensity": 1, "raman_active": false, "kinetic_energy": "F 73%"}, {"frequency_cm-1": 187, "symmetry": "B3g", "relative_intensity": null, "raman_active": true, "kinetic_energy": "F 75%"}, {"frequency_cm-1": 191, "symmetry": "Au", "relative_intensity": null, "raman_active": false, "kinetic_energy": "F 71%, Nb 28%"}, {"frequency_cm-1": 192, "symmetry": "B3u (∥ a)", "relative_intensity": 0, "raman_active": false, "kinetic_energy": "F 100%"}, {"frequency_cm-1": 192, "symmetry": "B1g", "relative_intensity": null, "raman_active": true, "kinetic_energy": "F 100%"}, {"frequency_cm-1": 194, "symmetry": "Ag", "relative_intensity": null, "raman_active": true, "kinetic_energy": "C 35%, N 23%", "motion": "turns C₄H₄N₂ groups"}, {"frequency_cm-1": 195, "symmetry": "B2g", "relative_intensity": null, "raman_active": true, "kinetic_energy": "F 64%, Nb 25%"}, {"frequency_cm-1": 197, "symmetry": "B3g", "relative_intensity": null, "raman_active": true, "kinetic_energy": "C 34%, F 23%, N 22%", "motion": "turns C₄H₄N₂ groups"}, {"frequency_cm-1": 197, "symmetry": "B2u (∥ b)", "relative_intensity": 2, "raman_active": false, "kinetic_energy": "F 64%, Nb 35%"}, {"frequency_cm-1": 198, "symmetry": "B1u (∥ c)", "relative_intensity": 0, "raman_active": false, "kinetic_energy": "F 67%, C 21%"}, {"frequency_cm-1": 200, "symmetry": "B2u (∥ b)", "relative_intensity": 4, "raman_active": false, "kinetic_energy": "C 54%, N 28%", "motion": "shifts C₄H₄N₂ groups"}, {"frequency_cm-1": 202, "symmetry": "Ag", "relative_intensity": null, "raman_active": true, "kinetic_energy": "F 51%, Nb 28%"}, {"frequency_cm-1": 213, "symmetry": "B3g", "relative_intensity": null, "raman_active": true, "kinetic_energy": "F 89%"}, {"frequency_cm-1": 219, "symmetry": "Ag", "relative_intensity": null, "raman_active": true, "kinetic_energy": "F 63%, Nb 33%"}, {"frequency_cm-1": 220, "symmetry": "B2u (∥ b)", "relative_intensity": 21, "raman_active": false, "kinetic_energy": "F 58%, Nb 29%"}, {"frequency_cm-1": 222, "symmetry": "B1u (∥ c)", "relative_intensity": 0, "raman_active": false, "kinetic_energy": "F 59%, C 22%"}, {"frequency_cm-1": 256, "symmetry": "B1g", "relative_intensity": null, "raman_active": true, "kinetic_energy": "F 99%"}, {"frequency_cm-1": 256, "symmetry": "B3u (∥ a)", "relative_intensity": 0, "raman_active": false, "kinetic_energy": "F 99%"}, {"frequency_cm-1": 258, "symmetry": "Au", "relative_intensity": null, "raman_active": false, "kinetic_energy": "F 93%"}, {"frequency_cm-1": 259, "symmetry": "B2g", "relative_intensity": null, "raman_active": true, "kinetic_energy": "F 99%"}, {"frequency_cm-1": 270, "symmetry": "B1u (∥ c)", "relative_intensity": 2, "raman_active": false, "kinetic_energy": "Nb 37%, F 33%, O 28%"}, {"frequency_cm-1": 274, "symmetry": "B3g", "relative_intensity": null, "raman_active": true, "kinetic_energy": "Nb 38%, F 36%, O 25%"}, {"frequency_cm-1": 279, "symmetry": "B3u (∥ a)", "relative_intensity": 0, "raman_active": false, "kinetic_energy": "C 40%, Ag 37%, N 17%", "motion": "shifts C₄H₄N₂ groups"}, {"frequency_cm-1": 280, "symmetry": "Au", "relative_intensity": null, "raman_active": false, "kinetic_energy": "C 38%, Ag 35%, N 17%", "motion": "shifts C₄H₄N₂ groups"}, {"frequency_cm-1": 294, "symmetry": "B1g", "relative_intensity": null, "raman_active": true, "kinetic_energy": "O 70%, F 15%"}, {"frequency_cm-1": 294, "symmetry": "B3u (∥ a)", "relative_intensity": 4, "raman_active": false, "kinetic_energy": "O 69%"}, {"frequency_cm-1": 335, "symmetry": "Ag", "relative_intensity": null, "raman_active": true, "kinetic_energy": "O 71%, F 29%"}, {"frequency_cm-1": 337, "symmetry": "B2u (∥ b)", "relative_intensity": 3, "raman_active": false, "kinetic_energy": "O 68%, F 29%"}, {"frequency_cm-1": 337, "symmetry": "Au", "relative_intensity": null, "raman_active": false, "kinetic_energy": "O 68%, F 31%"}, {"frequency_cm-1": 339, "symmetry": "B2g", "relative_intensity": null, "raman_active": true, "kinetic_energy": "O 68%, F 31%"}, {"frequency_cm-1": 351, "symmetry": "B1u (∥ c)", "relative_intensity": 4, "raman_active": false, "kinetic_energy": "O 38%, Nb 29%, C 15%"}, {"frequency_cm-1": 359, "symmetry": "Au", "relative_intensity": null, "raman_active": false, "kinetic_energy": "C 62%, H 37%", "motion": "bends C₄H₄N₂ groups"}, {"frequency_cm-1": 359, "symmetry": "B3u (∥ a)", "relative_intensity": 0, "raman_active": false, "kinetic_energy": "C 62%, H 37%", "motion": "bends C₄H₄N₂ groups"}, {"frequency_cm-1": 362, "symmetry": "B3g", "relative_intensity": null, "raman_active": true, "kinetic_energy": "O 50%, Nb 35%"}, {"frequency_cm-1": 365, "symmetry": "B2u (∥ b)", "relative_intensity": 0, "raman_active": false, "kinetic_energy": "C 61%, H 36%", "motion": "bends C₄H₄N₂ groups"}, {"frequency_cm-1": 376, "symmetry": "B1u (∥ c)", "relative_intensity": 1, "raman_active": false, "kinetic_energy": "C 48%, H 27%", "motion": "bends C₄H₄N₂ groups"}, {"frequency_cm-1": 435, "symmetry": "B1u (∥ c)", "relative_intensity": 0, "raman_active": false, "kinetic_energy": "N 66%, C 26%", "motion": "bends C₄H₄N₂ groups"}, {"frequency_cm-1": 436, "symmetry": "B2u (∥ b)", "relative_intensity": 4, "raman_active": false, "kinetic_energy": "N 66%, C 26%", "motion": "bends C₄H₄N₂ groups"}, {"frequency_cm-1": 441, "symmetry": "B3u (∥ a)", "relative_intensity": 0, "raman_active": false, "kinetic_energy": "N 65%, C 27%", "motion": "bends C₄H₄N₂ groups"}, {"frequency_cm-1": 441, "symmetry": "Au", "relative_intensity": null, "raman_active": false, "kinetic_energy": "N 65%, C 27%", "motion": "bends C₄H₄N₂ groups"}, {"frequency_cm-1": 520, "symmetry": "B3g", "relative_intensity": null, "raman_active": true, "kinetic_energy": "F 100%", "motion": "stretches Nb–F"}, {"frequency_cm-1": 520, "symmetry": "B1u (∥ c)", "relative_intensity": 0, "raman_active": false, "kinetic_energy": "F 100%", "motion": "stretches Nb–F"}, {"frequency_cm-1": 535, "symmetry": "B2u (∥ b)", "relative_intensity": 0, "raman_active": false, "kinetic_energy": "F 99%", "motion": "stretches Nb–F"}, {"frequency_cm-1": 537, "symmetry": "Ag", "relative_intensity": null, "raman_active": true, "kinetic_energy": "F 99%", "motion": "stretches Nb–F"}, {"frequency_cm-1": 547, "symmetry": "Ag", "relative_intensity": null, "raman_active": true, "kinetic_energy": "F 74%, Nb 26%", "motion": "stretches Nb–F"}, {"frequency_cm-1": 549, "symmetry": "B2u (∥ b)", "relative_intensity": 2, "raman_active": false, "kinetic_energy": "F 74%, Nb 26%", "motion": "stretches Nb–F"}, {"frequency_cm-1": 560, "symmetry": "B1u (∥ c)", "relative_intensity": 54, "raman_active": false, "kinetic_energy": "F 72%, Nb 28%", "motion": "stretches Nb–F"}, {"frequency_cm-1": 584, "symmetry": "B1g", "relative_intensity": null, "raman_active": true, "kinetic_energy": "F 70%, Nb 29%", "motion": "stretches Nb–F"}, {"frequency_cm-1": 585, "symmetry": "B3u (∥ a)", "relative_intensity": 38, "raman_active": false, "kinetic_energy": "F 70%, Nb 29%", "motion": "stretches Nb–F"}, {"frequency_cm-1": 591, "symmetry": "B3g", "relative_intensity": null, "raman_active": true, "kinetic_energy": "F 87%", "motion": "stretches Nb–F"}, {"frequency_cm-1": 591, "symmetry": "Au", "relative_intensity": null, "raman_active": false, "kinetic_energy": "F 71%, Nb 27%", "motion": "stretches Nb–F"}, {"frequency_cm-1": 592, "symmetry": "B1u (∥ c)", "relative_intensity": 0, "raman_active": false, "kinetic_energy": "F 87%", "motion": "stretches Nb–F"}, {"frequency_cm-1": 592, "symmetry": "B2g", "relative_intensity": null, "raman_active": true, "kinetic_energy": "F 72%, Nb 27%", "motion": "stretches Nb–F"}, {"frequency_cm-1": 608, "symmetry": "Ag", "relative_intensity": null, "raman_active": true, "kinetic_energy": "F 89%", "motion": "stretches Nb–F"}, {"frequency_cm-1": 609, "symmetry": "B2u (∥ b)", "relative_intensity": 26, "raman_active": false, "kinetic_energy": "F 89%", "motion": "stretches Nb–F"}, {"frequency_cm-1": 625, "symmetry": "B3g", "relative_intensity": null, "raman_active": true, "kinetic_energy": "F 68%, Nb 30%", "motion": "stretches Nb–F"}, {"frequency_cm-1": 665, "symmetry": "Ag", "relative_intensity": null, "raman_active": true, "kinetic_energy": "N 59%, C 35%", "motion": "bends C₄H₄N₂ groups"}, {"frequency_cm-1": 665, "symmetry": "B3g", "relative_intensity": null, "raman_active": true, "kinetic_energy": "N 59%, C 36%", "motion": "bends C₄H₄N₂ groups"}, {"frequency_cm-1": 671, "symmetry": "B2g", "relative_intensity": null, "raman_active": true, "kinetic_energy": "N 57%, C 37%", "motion": "bends C₄H₄N₂ groups"}, {"frequency_cm-1": 671, "symmetry": "B1g", "relative_intensity": null, "raman_active": true, "kinetic_energy": "N 57%, C 37%", "motion": "bends C₄H₄N₂ groups"}, {"frequency_cm-1": 692, "symmetry": "Ag", "relative_intensity": null, "raman_active": true, "kinetic_energy": "O 82%", "motion": "stretches Nb–O"}, {"frequency_cm-1": 692, "symmetry": "B2u (∥ b)", "relative_intensity": 100, "raman_active": false, "kinetic_energy": "O 83%", "motion": "stretches Nb–O"}, {"frequency_cm-1": 710, "symmetry": "Ag", "relative_intensity": null, "raman_active": true, "kinetic_energy": "C 85%", "motion": "bends C₄H₄N₂ groups"}, {"frequency_cm-1": 710, "symmetry": "B2g", "relative_intensity": null, "raman_active": true, "kinetic_energy": "C 85%", "motion": "bends C₄H₄N₂ groups"}, {"frequency_cm-1": 711, "symmetry": "B3g", "relative_intensity": null, "raman_active": true, "kinetic_energy": "C 84%", "motion": "bends C₄H₄N₂ groups"}, {"frequency_cm-1": 714, "symmetry": "B1g", "relative_intensity": null, "raman_active": true, "kinetic_energy": "C 84%", "motion": "bends C₄H₄N₂ groups"}, {"frequency_cm-1": 767, "symmetry": "B2g", "relative_intensity": null, "raman_active": true, "kinetic_energy": "C 46%, N 36%, H 19%", "motion": "bends C₄H₄N₂ groups"}, {"frequency_cm-1": 767, "symmetry": "B1g", "relative_intensity": null, "raman_active": true, "kinetic_energy": "C 46%, N 36%, H 19%", "motion": "bends C₄H₄N₂ groups"}, {"frequency_cm-1": 771, "symmetry": "Ag", "relative_intensity": null, "raman_active": true, "kinetic_energy": "C 46%, N 36%, H 18%", "motion": "bends C₄H₄N₂ groups"}, {"frequency_cm-1": 772, "symmetry": "B3g", "relative_intensity": null, "raman_active": true, "kinetic_energy": "C 47%, N 36%, H 17%", "motion": "bends C₄H₄N₂ groups"}, {"frequency_cm-1": 809, "symmetry": "B1u (∥ c)", "relative_intensity": 0, "raman_active": false, "kinetic_energy": "H 87%", "motion": "bends C₄H₄N₂ groups"}, {"frequency_cm-1": 811, "symmetry": "B2u (∥ b)", "relative_intensity": 4, "raman_active": false, "kinetic_energy": "H 87%", "motion": "bends C₄H₄N₂ groups"}, {"frequency_cm-1": 814, "symmetry": "B3u (∥ a)", "relative_intensity": 0, "raman_active": false, "kinetic_energy": "H 87%", "motion": "bends C₄H₄N₂ groups"}, {"frequency_cm-1": 824, "symmetry": "Au", "relative_intensity": null, "raman_active": false, "kinetic_energy": "H 86%", "motion": "bends C₄H₄N₂ groups"}, {"frequency_cm-1": 927, "symmetry": "B3g", "relative_intensity": null, "raman_active": true, "kinetic_energy": "H 72%, C 20%", "motion": "bends C₄H₄N₂ groups"}, {"frequency_cm-1": 930, "symmetry": "Ag", "relative_intensity": null, "raman_active": true, "kinetic_energy": "H 79%, C 21%", "motion": "bends C₄H₄N₂ groups"}, {"frequency_cm-1": 930, "symmetry": "B1g", "relative_intensity": null, "raman_active": true, "kinetic_energy": "H 79%, C 21%", "motion": "bends C₄H₄N₂ groups"}, {"frequency_cm-1": 935, "symmetry": "B1u (∥ c)", "relative_intensity": 0, "raman_active": false, "kinetic_energy": "O 88%", "motion": "stretches Nb–O"}, {"frequency_cm-1": 937, "symmetry": "B3g", "relative_intensity": null, "raman_active": true, "kinetic_energy": "O 79%", "motion": "stretches Nb–O"}, {"frequency_cm-1": 938, "symmetry": "B2g", "relative_intensity": null, "raman_active": true, "kinetic_energy": "H 79%, C 21%", "motion": "bends C₄H₄N₂ groups"}, {"frequency_cm-1": 997, "symmetry": "B2g", "relative_intensity": null, "raman_active": true, "kinetic_energy": "H 74%, C 26%", "motion": "bends C₄H₄N₂ groups"}, {"frequency_cm-1": 997, "symmetry": "B1g", "relative_intensity": null, "raman_active": true, "kinetic_energy": "H 74%, C 26%", "motion": "bends C₄H₄N₂ groups"}, {"frequency_cm-1": 999, "symmetry": "Ag", "relative_intensity": null, "raman_active": true, "kinetic_energy": "H 74%, C 25%", "motion": "bends C₄H₄N₂ groups"}, {"frequency_cm-1": 1005, "symmetry": "B3g", "relative_intensity": null, "raman_active": true, "kinetic_energy": "H 74%, C 24%", "motion": "bends C₄H₄N₂ groups"}, {"frequency_cm-1": 1006, "symmetry": "Au", "relative_intensity": null, "raman_active": false, "kinetic_energy": "H 62%, C 38%", "motion": "bends C₄H₄N₂ groups"}, {"frequency_cm-1": 1007, "symmetry": "B3u (∥ a)", "relative_intensity": 0, "raman_active": false, "kinetic_energy": "H 62%, C 38%", "motion": "bends C₄H₄N₂ groups"}, {"frequency_cm-1": 1009, "symmetry": "B2u (∥ b)", "relative_intensity": 0, "raman_active": false, "kinetic_energy": "H 63%, C 37%", "motion": "bends C₄H₄N₂ groups"}, {"frequency_cm-1": 1014, "symmetry": "B1u (∥ c)", "relative_intensity": 0, "raman_active": false, "kinetic_energy": "H 62%, C 36%", "motion": "bends C₄H₄N₂ groups"}, {"frequency_cm-1": 1050, "symmetry": "B1g", "relative_intensity": null, "raman_active": true, "kinetic_energy": "C 60%, N 32%", "motion": "stretches C–C"}, {"frequency_cm-1": 1050, "symmetry": "Ag", "relative_intensity": null, "raman_active": true, "kinetic_energy": "C 61%, N 30%", "motion": "stretches C–C"}, {"frequency_cm-1": 1050, "symmetry": "B3g", "relative_intensity": null, "raman_active": true, "kinetic_energy": "C 61%, N 30%", "motion": "stretches C–C"}, {"frequency_cm-1": 1051, "symmetry": "B2g", "relative_intensity": null, "raman_active": true, "kinetic_energy": "C 60%, N 31%", "motion": "stretches C–C"}, {"frequency_cm-1": 1073, "symmetry": "B2u (∥ b)", "relative_intensity": 0, "raman_active": false, "kinetic_energy": "N 54%, C 36%", "motion": "bends C₄H₄N₂ groups"}, {"frequency_cm-1": 1074, "symmetry": "B1u (∥ c)", "relative_intensity": 0, "raman_active": false, "kinetic_energy": "N 55%, C 35%", "motion": "bends C₄H₄N₂ groups"}, {"frequency_cm-1": 1076, "symmetry": "Au", "relative_intensity": null, "raman_active": false, "kinetic_energy": "N 54%, C 37%", "motion": "bends C₄H₄N₂ groups"}, {"frequency_cm-1": 1077, "symmetry": "B3u (∥ a)", "relative_intensity": 1, "raman_active": false, "kinetic_energy": "N 54%, C 36%", "motion": "bends C₄H₄N₂ groups"}, {"frequency_cm-1": 1109, "symmetry": "Au", "relative_intensity": null, "raman_active": false, "kinetic_energy": "H 53%, C 34%"}, {"frequency_cm-1": 1109, "symmetry": "B3u (∥ a)", "relative_intensity": 0, "raman_active": false, "kinetic_energy": "H 53%, C 34%"}, {"frequency_cm-1": 1113, "symmetry": "B1u (∥ c)", "relative_intensity": 1, "raman_active": false, "kinetic_energy": "H 53%, C 34%"}, {"frequency_cm-1": 1115, "symmetry": "B2u (∥ b)", "relative_intensity": 0, "raman_active": false, "kinetic_energy": "H 53%, C 34%"}, {"frequency_cm-1": 1145, "symmetry": "B2u (∥ b)", "relative_intensity": 0, "raman_active": false, "kinetic_energy": "C 52%, H 44%", "motion": "bends C₄H₄N₂ groups"}, {"frequency_cm-1": 1145, "symmetry": "B1u (∥ c)", "relative_intensity": 0, "raman_active": false, "kinetic_energy": "C 52%, H 44%", "motion": "bends C₄H₄N₂ groups"}, {"frequency_cm-1": 1146, "symmetry": "Au", "relative_intensity": null, "raman_active": false, "kinetic_energy": "C 49%, H 45%", "motion": "bends C₄H₄N₂ groups"}, {"frequency_cm-1": 1147, "symmetry": "B3u (∥ a)", "relative_intensity": 1, "raman_active": false, "kinetic_energy": "C 50%, H 45%", "motion": "bends C₄H₄N₂ groups"}, {"frequency_cm-1": 1245, "symmetry": "B3u (∥ a)", "relative_intensity": 0, "raman_active": false, "kinetic_energy": "C 59%, N 39%", "motion": "stretches C–N antisymmetrically"}, {"frequency_cm-1": 1245, "symmetry": "Au", "relative_intensity": null, "raman_active": false, "kinetic_energy": "C 59%, N 39%", "motion": "stretches C–N antisymmetrically"}, {"frequency_cm-1": 1248, "symmetry": "B1g", "relative_intensity": null, "raman_active": true, "kinetic_energy": "H 82%, C 18%", "motion": "bends C₄H₄N₂ groups"}, {"frequency_cm-1": 1252, "symmetry": "B3g", "relative_intensity": null, "raman_active": true, "kinetic_energy": "H 81%, C 18%", "motion": "bends C₄H₄N₂ groups"}, {"frequency_cm-1": 1252, "symmetry": "B1u (∥ c)", "relative_intensity": 1, "raman_active": false, "kinetic_energy": "C 59%, N 40%", "motion": "stretches C–N antisymmetrically"}, {"frequency_cm-1": 1252, "symmetry": "B2g", "relative_intensity": null, "raman_active": true, "kinetic_energy": "H 81%, C 18%", "motion": "bends C₄H₄N₂ groups"}, {"frequency_cm-1": 1253, "symmetry": "B2u (∥ b)", "relative_intensity": 0, "raman_active": false, "kinetic_energy": "C 58%, N 40%", "motion": "stretches C–N antisymmetrically"}, {"frequency_cm-1": 1257, "symmetry": "Ag", "relative_intensity": null, "raman_active": true, "kinetic_energy": "H 81%, C 19%", "motion": "bends C₄H₄N₂ groups"}, {"frequency_cm-1": 1372, "symmetry": "B1g", "relative_intensity": null, "raman_active": true, "kinetic_energy": "H 81%, N 16%", "motion": "bends C₄H₄N₂ groups"}, {"frequency_cm-1": 1372, "symmetry": "B2g", "relative_intensity": null, "raman_active": true, "kinetic_energy": "H 81%, N 16%", "motion": "bends C₄H₄N₂ groups"}, {"frequency_cm-1": 1372, "symmetry": "B3g", "relative_intensity": null, "raman_active": true, "kinetic_energy": "H 81%, N 16%", "motion": "bends C₄H₄N₂ groups"}, {"frequency_cm-1": 1373, "symmetry": "Ag", "relative_intensity": null, "raman_active": true, "kinetic_energy": "H 81%, N 16%", "motion": "bends C₄H₄N₂ groups"}, {"frequency_cm-1": 1443, "symmetry": "B3u (∥ a)", "relative_intensity": 0, "raman_active": false, "kinetic_energy": "H 49%, C 38%"}, {"frequency_cm-1": 1444, "symmetry": "B1u (∥ c)", "relative_intensity": 8, "raman_active": false, "kinetic_energy": "H 49%, C 38%"}, {"frequency_cm-1": 1446, "symmetry": "Au", "relative_intensity": null, "raman_active": false, "kinetic_energy": "H 50%, C 38%"}, {"frequency_cm-1": 1450, "symmetry": "B2u (∥ b)", "relative_intensity": 0, "raman_active": false, "kinetic_energy": "H 49%, C 38%"}, {"frequency_cm-1": 1511, "symmetry": "B1u (∥ c)", "relative_intensity": 0, "raman_active": false, "kinetic_energy": "H 49%, C 42%"}, {"frequency_cm-1": 1511, "symmetry": "B2u (∥ b)", "relative_intensity": 0, "raman_active": false, "kinetic_energy": "H 49%, C 42%"}, {"frequency_cm-1": 1513, "symmetry": "B3u (∥ a)", "relative_intensity": 0, "raman_active": false, "kinetic_energy": "H 48%, C 42%"}, {"frequency_cm-1": 1514, "symmetry": "Au", "relative_intensity": null, "raman_active": false, "kinetic_energy": "H 48%, C 42%"}, {"frequency_cm-1": 1551, "symmetry": "B2g", "relative_intensity": null, "raman_active": true, "kinetic_energy": "C 52%, N 42%", "motion": "stretches C–N antisymmetrically"}, {"frequency_cm-1": 1552, "symmetry": "B1g", "relative_intensity": null, "raman_active": true, "kinetic_energy": "C 52%, N 42%", "motion": "stretches C–N antisymmetrically"}, {"frequency_cm-1": 1552, "symmetry": "Ag", "relative_intensity": null, "raman_active": true, "kinetic_energy": "C 52%, N 42%", "motion": "stretches C–N antisymmetrically"}, {"frequency_cm-1": 1553, "symmetry": "B3g", "relative_intensity": null, "raman_active": true, "kinetic_energy": "C 52%, N 42%", "motion": "stretches C–N antisymmetrically"}, {"frequency_cm-1": 1629, "symmetry": "B1g", "relative_intensity": null, "raman_active": true, "kinetic_energy": "C 76%"}, {"frequency_cm-1": 1630, "symmetry": "B2g", "relative_intensity": null, "raman_active": true, "kinetic_energy": "C 75%"}, {"frequency_cm-1": 1630, "symmetry": "B3g", "relative_intensity": null, "raman_active": true, "kinetic_energy": "C 76%"}, {"frequency_cm-1": 1631, "symmetry": "Ag", "relative_intensity": null, "raman_active": true, "kinetic_energy": "C 75%"}, {"frequency_cm-1": 3187, "symmetry": "Au", "relative_intensity": null, "raman_active": false, "kinetic_energy": "H 91%", "motion": "stretches C–H"}, {"frequency_cm-1": 3187, "symmetry": "B2u (∥ b)", "relative_intensity": 0, "raman_active": false, "kinetic_energy": "H 91%", "motion": "stretches C–H"}, {"frequency_cm-1": 3187, "symmetry": "B3u (∥ a)", "relative_intensity": 3, "raman_active": false, "kinetic_energy": "H 91%", "motion": "stretches C–H"}, {"frequency_cm-1": 3187, "symmetry": "B2g", "relative_intensity": null, "raman_active": true, "kinetic_energy": "H 91%", "motion": "stretches C–H"}, {"frequency_cm-1": 3188, "symmetry": "Ag", "relative_intensity": null, "raman_active": true, "kinetic_energy": "H 91%", "motion": "stretches C–H"}, {"frequency_cm-1": 3188, "symmetry": "B1u (∥ c)", "relative_intensity": 3, "raman_active": false, "kinetic_energy": "H 91%", "motion": "stretches C–H"}, {"frequency_cm-1": 3188, "symmetry": "B1g", "relative_intensity": null, "raman_active": true, "kinetic_energy": "H 91%", "motion": "stretches C–H"}, {"frequency_cm-1": 3189, "symmetry": "B3g", "relative_intensity": null, "raman_active": true, "kinetic_energy": "H 91%", "motion": "stretches C–H"}, {"frequency_cm-1": 3234, "symmetry": "B3u (∥ a)", "relative_intensity": 2, "raman_active": false, "kinetic_energy": "H 91%", "motion": "stretches C–H"}, {"frequency_cm-1": 3234, "symmetry": "Au", "relative_intensity": null, "raman_active": false, "kinetic_energy": "H 91%", "motion": "stretches C–H"}, {"frequency_cm-1": 3234, "symmetry": "B1u (∥ c)", "relative_intensity": 2, "raman_active": false, "kinetic_energy": "H 91%", "motion": "stretches C–H"}, {"frequency_cm-1": 3235, "symmetry": "B2u (∥ b)", "relative_intensity": 0, "raman_active": false, "kinetic_energy": "H 92%", "motion": "stretches C–H"}, {"frequency_cm-1": 3236, "symmetry": "B1g", "relative_intensity": null, "raman_active": true, "kinetic_energy": "H 91%", "motion": "stretches C–H"}, {"frequency_cm-1": 3236, "symmetry": "B2g", "relative_intensity": null, "raman_active": true, "kinetic_energy": "H 91%", "motion": "stretches C–H"}, {"frequency_cm-1": 3236, "symmetry": "Ag", "relative_intensity": null, "raman_active": true, "kinetic_energy": "H 91%", "motion": "stretches C–H"}, {"frequency_cm-1": 3236, "symmetry": "B3g", "relative_intensity": null, "raman_active": true, "kinetic_energy": "H 91%", "motion": "stretches C–H"}]}, "structure": {"cell": {"a": 14.135, "b": 7.685, "c": 14.794}, "sites": [["Ag", "8f", 0, 0.2295, 0.0267], ["Nb", "8f", 0, 0.038, 0.7434], ["C", "16g", 0.1899, 0.2252, 0.4315], ["C", "16g", 0.2132, 0.2149, 0.0816], ["O", "8f", 0, 0.2326, 0.2191], ["N", "16g", 0.153, 0.2399, 0.013], ["H", "16g", 0.1414, 0.2043, 0.3761], ["H", "16g", 0.184, 0.1856, 0.1476], ["F", "8f", 0, 0.0449, 0.3801], ["F", "8f", 0, 0.0654, 0.8734], ["F", "16g", 0.135, 0.0086, 0.7444]], "relaxed_in": "r²SCAN+rVV10", "starting_structure": "a measured one from the Crystallography Open Database"}, "ground_state": {"method": "r²SCAN+rVV10", "program": "dft", "energy_above_hull_meV_per_atom": 202, "magnetic_order": "none"}, "notes_on_the_results": {"notes": ["The Born charges, as means over directions and each element's atoms, are 1.10 for Ag, 5.79 for Nb, 0.08 for C, −2.38 for O, −0.26 for N, 0.17 for H and −1.24 for F. A line's dipole needn't follow from the mean Born charges, since their principal values run from 0.81 to 1.39 for Ag, from 4.59 to 7.44 for Nb, from −0.19 to 0.33 for C, from −5.22 to −0.75 for O and from −2.44 to −0.63 for F.", "The lowest vibration at Γ, at 18 cm⁻¹, is too near zero to tell whether the crystal would distort."]}, "run_times": {"this_property": ["r²SCAN+rVV10 finite-difference Γ-point phonons with their ground state (68 atoms, 24 k-points): 34 min on 16 vCPUs (Intel Xeon).", "r²SCAN DFPT permittivity and Born charges with their ground state (68 atoms, 24 k-points, further k-points of its own for the field's response): 8.1 min on 16 vCPUs (Intel Xeon).", "Together these used 11 vCPU-hours."]}}